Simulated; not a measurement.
{"formula": "La2Co3Ru", "space_group": "Cm", "property": "electric field gradients and quadrupole couplings", "method": {"name": "r²SCAN", "program": "dft", "known_error": "In our tests on 74 crystals, none a known magnet or with a U, 83 quadrupole couplings lay typically 10% from the measured ones, but small ones can be far off, and in four salts with nearly degenerate d orbitals Fe's Mössbauer splittings were mostly 1.6 to 3 times too large."}, "notes": ["The gradients are for atoms at rest. Vzz is the tensor's principal value of largest size. A coupling is the size of eQVzz/h, for the isotope's tabulated quadrupole moment Q (Stone, IAEA, INDC(NDS)-0833, 2021). A site's number counts its element's sites in the structure's order.", "The gradients are those of the magnetic state, whose order, uneven filling of the orbitals or slight distortion can give a site a gradient or an asymmetry that the structure's symmetry forbids. Where it makes a site's atoms differ, the largest is given. An NQR line leaves out the hyperfine field of that order, which would split it.", "The remaining notes are on the crystal's structure and ground state.", "The crystal's structure is within 0.1 Å of space group C2/m.", "r²SCAN puts the magnetic metals Cr, Fe and Co too low in energy beside many of their compounds, so one that has been made can seem unstable, most of all where that element is among its competing phases.", "r²SCAN can give a metal moments that are too large, or that the real one lacks, and can choose the wrong order."], "caution": "Some of these results are doubtful; see the notes after them.", "structure": {"cell": {"a": 9.09, "b": 5.011, "c": 5.389, "beta": 120.39}, "sites": [["La", "2a", 0, 0, 0], ["La", "2a", 0.2459, 0, 0.7177], ["Co", "2a", 0.6167, 0, 0.8445], ["Co", "4b", 0.3728, 0.2513, 0.3566], ["Ru", "2a", 0.623, 0, 0.3516]], "relaxed_in": "r²SCAN", "starting_structure": "a guess, made by putting other elements into a known structure and scaling its cell"}, "values": {"sites": {"La1": {"Vzz_1e21_V_per_m2": -6.9, "asymmetry": 0.09, "isotope": "139La", "quadrupole_coupling_size_MHz": 34.4, "highest_NQR_line_MHz": 7.36}, "La2": {"Vzz_1e21_V_per_m2": -6.55, "asymmetry": 0.1, "isotope": "139La", "quadrupole_coupling_size_MHz": 32.6, "highest_NQR_line_MHz": 6.98}, "Co1": {"Vzz_1e21_V_per_m2": -1.34, "asymmetry": 0.69, "Vzz_axis": "towards a neighbouring Ru", "isotope": "59Co", "quadrupole_coupling_size_MHz": 13.6, "highest_NQR_line_MHz": 2.77}, "Co2": {"Vzz_1e21_V_per_m2": -1.48, "asymmetry": 0.41, "Vzz_axis": "at 39° to its shortest bond (to Co)", "isotope": "59Co", "quadrupole_coupling_size_MHz": 15.0, "highest_NQR_line_MHz": 3.16}, "Ru": {"Vzz_1e21_V_per_m2": -6.11, "asymmetry": 0.85, "isotope": "101Ru", "quadrupole_coupling_size_MHz": 67.9, "highest_NQR_line_MHz": 18.4}}}, "ground_state": {"method": "r²SCAN", "program": "dft", "energy_above_hull_meV_per_atom": 151, "magnetic_order": "antiferromagnetic"}, "notes_on_the_results": {"notes": ["By Löwdin's projections, Co1's d orbitals hold 7.76 electrons, and dxy + dx²−y² − (dxz + dyz)/2 − dz² is +0.23, with z along the axis of Vzz; Co2's d orbitals hold 7.73 electrons, and dxy + dx²−y² − (dxz + dyz)/2 − dz² is +0.18, with z along the axis of Vzz. These counts move charge from anions to cations, so they compare only between sites with like neighbours, and to about 0.03 electron. A positive imbalance makes Vzz more positive, but uneven p orbitals, which aren't counted, often outweigh it.", "At La1, La2 and Ru, a coarser mesh of k-points may change the gradient by up to a quarter, or by 0.04 × 10²¹ V/m² where it is small.", "Where the asymmetry is near 1, Vzz's sign and axis say little.", "The remaining notes are on the crystal's structure and ground state.", "The crystal's relaxation began in space group R-3m with 6 atoms in the primitive cell, and didn't keep that symmetry.", "Against the structure on which the magnetic orders were first compared, the lowest one's relaxation strains the crystal by up to 7.9% and shifts atoms by up to 0.07 Å."]}, "run_times": {"this_property": ["r²SCAN single point with electric field gradients, 2 runs (12 atoms, spin-polarised): 2.5 min (400 k-points) and 3.3 min (960 k-points) on 16 vCPUs (AMD EPYC).", "r²SCAN single point (12 atoms, 512 k-points, spin-polarised): 2.3 min on 16 vCPUs (AMD EPYC).", "Together these used 2.2 vCPU-hours."]}}